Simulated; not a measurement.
{"formula": "Cd2Zn2Te3Se", "space_group": "C2", "property": "large polarons", "method": {"name": "r²SCAN+rVV10, by Fröhlich's model and Feynman's solution of it, from the band masses, the Born charges and the vibrations at Γ, with the response to a field in r²SCAN", "program": "dft", "known_error": "In our tests on six simple semiconductors and halides, the electrons' coupling lay within 20% of the value that follows from measurements in five (listed by Devreese, arXiv:cond-mat/0004497) and was half of it in CuCl (whose measured phonon we took from memory), and holes, edges of d or f bands and compounds of Pb, Bi or Po weren't tested."}, "notes": ["Spin–orbit coupling is left out. Where an edge is made of the levels of Te or Se, other than s levels, it can change that carrier's mass severalfold, and the other values change with the mass.", "Masses are in electron masses, at the polar phonons' energy from each band edge, and α is the Fröhlich coupling. The model leaves out short-range forces, which can trap a carrier whatever its α.", "The remaining notes are on the crystal's structure and ground state.", "The gap in r²SCAN+rVV10 is typically 20 to 30% too narrow, by our tests.", "With spin–orbit coupling a gap in r²SCAN+rVV10 is usually too narrow, so it needn't be nearer the real one than the gap without."], "caution": "Some of these results are doubtful; see the notes after them.", "values": {"electron_frohlich_coupling": 0.297, "electron_polaron_binding_meV": 7.0, "electron_polaron_mass_m_e": 0.11, "hole_frohlich_coupling": 0.6, "hole_polaron_binding_meV": 14, "hole_polaron_mass_m_e": 0.41, "mean_longitudinal_polar_phonon_meV": 24}, "structure": {"cell": {"a": 13.68, "b": 6.223, "c": 6.215, "beta": 116.54}, "sites": [["Cd", "4c", 0.1208, 0, 0.8609], ["Zn", "4c", 0.12, 0.4766, 0.3829], ["Te", "2a", 0, 0.711, 0], ["Te", "4c", 0.2501, 0.2364, 0.2751], ["Se", "2b", 0, 0.2624, 0.5]], "relaxed_in": "r²SCAN+rVV10", "starting_structure": "a calculated one from the Open Quantum Materials Database"}, "ground_state": {"method": "r²SCAN+rVV10", "program": "dft", "energy_above_hull_meV_per_atom": 23, "magnetic_order": "none"}, "notes_on_the_results": {"notes": ["ε∞ is 7.46 and ε₀ is 10.5, and 1/ε∞ − 1/ε₀, as a mean over directions, is 0.0385. The longitudinal polar modes that screen most lie between 19 and 27 meV.", "Electrons, at Γ: the conductivity mass is 0.10, and α uses ⟨√m⟩² = 0.10. Summed over the polar modes, α is 0.30, and with a mean phonon of 24 meV the length √(ħ/2mω) is 39.9 Å. The polaron is bound by 7.0 meV, and its mass is 0.11.", "Holes, at Γ: the conductivity mass is 0.36, and α uses ⟨√m⟩² = 0.41. Summed over the polar modes, α is 0.60, and with a mean phonon of 24 meV the length √(ħ/2mω) is 19.8 Å. The polaron is bound by 14.2 meV, and its mass is 0.41. With the band's anisotropy, the coupling adds to the polaron's mass, to first order, as α = 0.83 would in a round band. By direction and band, the masses run from about 0.085 to 2.2 or more, so one mass stands for them only roughly.", "Each band within 0.12 eV of an edge is calculated out to 0.4 Å⁻¹ from it, and interpolated smoothly between the calculated directions. The conductivity mass is from the carriers' mean squared speed in those bands, by Boltzmann's weights. Their kT is set to two fifths of the phonons' energy, so that a parabolic band's current would be carried at that energy.", "For the coupling and the range of masses, a band is taken as a parabola in each direction, which understates α and the polaron's mass where it flattens further out. Where it doesn't reach the phonons' energy, the parabola is fitted where it comes nearest to that, and is rough. In the coupling, a split-off band counts by its Boltzmann factor at 300 K, or is left out if it's over 0.04 eV away and flat in some direction. A polaron's mass is the conductivity mass times the factor that Feynman's whole solution gives for the ellipsoid that best fits its band.", "With so narrow a calculated gap, ε∞ and a light band's mass can be far off, and the polarons' values with them."]}, "run_times": {"this_property": ["r²SCAN+rVV10 finite-difference Γ-point phonons with their ground state (8 atoms, 96 k-points): 2.4 min on 16 vCPUs (AMD EPYC).", "r²SCAN DFPT permittivity and Born charges with their ground state (8 atoms, 96 k-points, 320-point k-mesh for the density and further k-points of its own for the field's response): 99 s on 16 vCPUs (AMD EPYC).", "r²SCAN+rVV10 single point with band energies (8 atoms, 36 k-points, bands at 105 k-points): 14 s on 16 vCPUs (AMD EPYC).", "Together these used 69 vCPU-minutes."]}}